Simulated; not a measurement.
{"material": "amorphous Hf₆₆Ba₂₂Al₁₂ oxide", "family": "amorphous high-κ oxides", "design": {"base": "Hf", "second": "Ba", "second_percent": 22, "third": "Al", "third_percent": 12, "fourth": null, "fourth_percent": 0, "nitrogen": 0}, "nominal_atomic_percent": {"Al": 4.41, "Ba": 8.09, "Hf": 24.26, "O": 63.24}, "method": "One cell of this glass, which learned potentials quenched from the melt and DFT then relaxed. One cell's values scatter about the glass's. Springs kept the hot anions from pairing. So fast a quench leaves more disorder than a real glass has, and the composition may really crystallise or unmix. VASP then calculated the cells in r²SCAN+rVV10 at one k-point, without spin. A cell counts as relaxed if no force is over 0.15 eV/Å. A learned potential proposes how the ions follow a strain or a field, and directions in which it slides are pinned. That can leave one cell's modulus a fifth too high. The moduli are Voigt's averages, an upper bound. Neighbours are counted within 1.32 times the cation's usual distance to its three nearest anions, and their means are over the cations. The mean bond length averages each kind of bond's median. The formation energy is from the elements' crystals and molecules, whose runs had their own cutoff and k-meshes, with no correction. The electrons' responses are plain r²SCAN's. The spectrum is of independent electrons on a finer mesh, with the empty bands raised by HSE06's shift. Tauc's line is fitted where α is 30,000 to 200,000 per cm, and no gap is given where it ends well below the cells' lowest transitions. The index is at 633 nm, from ε∞ in a finite field, with that spectrum's dispersion.", "check_against_measurements": {"summary": "Against measurements on dense films and bulk glasses of oxides and oxynitrides, this method's mean error, and its root-mean-square error in a change, were: density 1% low and 5% (45 cases); Young's modulus 18% low and 21% (29 cases); index 1% high and 3% (34 cases); dielectric constant κ 3% low and 37% (76 cases); Tauc gap 13% low and 23% (31 cases, and 1 with no value). Over amorphous materials of all sorts, they were 1% high and 2% for 50 bond lengths, and 1% high and 13% for 53 coordination numbers. No formation energy or thermal conductivity was compared.", "properties": {"density": {"bar": "met", "least_change_taken_as_resolved": "12%"}, "Young's modulus": {"bar": "missed, with an error in a change of 21% (23% among films), against a bar of 11% and 64% for predicting no change", "least_change_taken_as_resolved": "26%"}, "refractive index": {"bar": "missed, with an error in a change of 4.1% among films, against a bar of 3.5% and 19% for predicting no change", "least_change_taken_as_resolved": "7%"}, "dielectric constant κ": {"bar": "missed, with an error in a change of 37% (45% among films), against a bar of 15% and 90% for predicting no change", "least_change_taken_as_resolved": "57%"}, "Tauc gap": {"bar": "missed, with an error in a change of 23%, against a bar of 9% and 39% for predicting no change", "least_change_taken_as_resolved": "26%"}, "mean bond length": {"bar": "missed, with an error in a change of 2.7% among films, against a bar of 2% and 22% for predicting no change", "least_change_taken_as_resolved": "4%"}, "mean coordination number": {"bar": "missed, with an error in a change of 13% (15% among films), against a bar of 10% and 69% for predicting no change", "least_change_taken_as_resolved": "17%"}}}, "atoms_in_the_cell": {"Al": 4, "Ba": 8, "Hf": 24, "O": 62}, "density_g_per_cm3": 7.901, "youngs_modulus_gpa": 117.41, "mean_coordination": 6.417, "mean_bond_length_angstrom": 2.289, "formation_energy_ev_per_atom": -3.638, "static_dielectric_constant": 16.647, "refractive_index": 1.977, "tauc_gap_ev": 5.646, "bulk_modulus_gpa": 108.192, "shear_modulus_gpa": 44.503, "electronic_dielectric_constant": 3.805, "hse06_gap_between_levels_at_gamma_ev": 5.432, "failures": [], "structure_from_the_learned_potential": {"cubic_cell_side_angstrom": 11.102, "positions_angstrom": {"Al": [[3.652, 10.95, 2.733], [1.829, 8.225, 3.397], [1.983, 0.578, 5.097], [1.827, 8.758, 10.169]], "Ba": [[9.269, 7.79, 1.524], [1.747, 3.616, 7.112], [11.066, 11.048, 8.624], [10.644, 6.446, 8.789], [6.35, 0.55, 0.514], [5.776, 2.477, 4.407], [10.479, 0.255, 1.373], [4.769, 7.868, 1.228]], "Hf": [[11.072, 6.285, 4.838], [7.147, 10.053, 3.655], [1.54, 5.885, 0.711], [3.122, 5.493, 3.883], [2.942, 0.915, 10.53], [7.77, 7.738, 6.488], [4.801, 8.945, 8.669], [9.8, 4.049, 2.832], [7.189, 5.803, 9.317], [9.937, 1.594, 5.085], [4.553, 4.112, 0.847], [6.873, 6.205, 3.832], [8.79, 2.555, 9.009], [8.091, 9.296, 9.611], [4.492, 0.546, 7.288], [5.548, 3.05, 8.767], [10.421, 9.555, 5.09], [5.048, 6.047, 6.743], [7.584, 3.904, 0.738], [0.46, 3.129, 10.401], [1.619, 2.791, 2.629], [2.061, 8.471, 6.746], [8.537, 4.443, 6.336], [7.762, 0.151, 6.945]], "O": [[3.36, 3.826, 2.567], [7.966, 5.186, 2.37], [0.868, 7.618, 0.05], [3.625, 0.923, 5.561], [7.466, 3.973, 8.141], [6.057, 7.353, 5.482], [8.211, 7.355, 10.131], [8.953, 2.787, 1.575], [8.409, 6.169, 7.598], [8.675, 6.411, 5.057], [1.662, 10.457, 10.57], [6.236, 7.441, 8.13], [0.462, 4.184, 1.377], [6.616, 4.81, 5.566], [6.918, 8.017, 2.957], [1.406, 10.031, 5.504], [2.277, 6.786, 2.46], [10.042, 1.814, 10.453], [8.935, 2.313, 6.867], [10.506, 3.591, 8.679], [10.919, 2.405, 3.351], [5.031, 5.799, 3.113], [5.252, 5.017, 8.459], [1.35, 4.559, 4.149], [6.093, 5.231, 11.081], [6.287, 1.625, 7.35], [5.359, 10.884, 3.259], [2.09, 7.191, 4.924], [1.624, 1.953, 9.3], [3.942, 2.434, 7.813], [6.009, 3.066, 1.776], [9.811, 11.038, 6.397], [6.032, 10.143, 7.192], [11.043, 7.859, 6.227], [3.355, 9.883, 7.399], [2.999, 9.36, 2.904], [3.444, 5.696, 0.409], [3.656, 7.355, 7.355], [3.54, 8.39, 10.086], [9.621, 9.692, 10.686], [4.377, 0.11, 9.32], [1.629, 2.004, 0.797], [3.88, 0.349, 1.092], [10.433, 5.953, 3.003], [2.33, 0.963, 3.36], [8.556, 9.171, 7.686], [10.249, 11.096, 3.886], [1.164, 8.549, 8.524], [4.292, 2.793, 10.507], [3.77, 4.957, 5.692], [8.881, 3.413, 4.535], [8.309, 0.445, 8.88], [8.672, 4.728, 10.343], [1.24, 4.973, 10.043], [8.066, 10.389, 2.044], [0.092, 8.449, 3.507], [6.178, 9.371, 10.19], [7.035, 2.581, 10.232], [8.41, 9.092, 5.044], [0.76, 1.655, 5.764], [10.572, 4.977, 6.215], [7.613, 0.622, 4.903]]}}, "structure_relaxed_by_dft": {"cubic_cell_side_angstrom": 11.086, "positions_angstrom": {"Al": [[3.643, 10.943, 2.743], [1.823, 8.211, 3.412], [1.968, 0.581, 5.086], [1.811, 8.748, 10.158]], "Ba": [[9.255, 7.798, 1.505], [1.733, 3.623, 7.107], [11.067, 11.044, 8.608], [10.616, 6.455, 8.787], [6.333, 0.548, 0.521], [5.759, 2.502, 4.385], [10.497, 0.245, 1.368], [4.741, 7.88, 1.234]], "Hf": [[11.034, 6.29, 4.812], [7.143, 10.044, 3.644], [1.501, 5.879, 0.728], [3.124, 5.48, 3.869], [2.943, 0.922, 10.515], [7.754, 7.731, 6.49], [4.793, 8.933, 8.664], [9.774, 4.032, 2.817], [7.177, 5.799, 9.305], [9.904, 1.59, 5.063], [4.534, 4.111, 0.854], [6.871, 6.203, 3.824], [8.783, 2.54, 8.997], [8.09, 9.309, 9.6], [4.491, 0.54, 7.266], [5.545, 3.035, 8.754], [10.401, 9.54, 5.109], [5.039, 6.037, 6.73], [7.568, 3.895, 0.734], [0.469, 3.125, 10.385], [1.61, 2.799, 2.635], [2.058, 8.461, 6.738], [8.533, 4.425, 6.339], [7.757, 0.136, 6.921]], "O": [[3.377, 3.797, 2.589], [7.954, 5.179, 2.363], [0.845, 7.617, 0.062], [3.621, 0.911, 5.532], [7.458, 3.957, 8.134], [6.045, 7.338, 5.471], [8.217, 7.351, 10.104], [8.932, 2.761, 1.561], [8.393, 6.148, 7.582], [8.678, 6.426, 5.034], [1.66, 10.45, 10.562], [6.229, 7.42, 8.118], [0.441, 4.158, 1.366], [6.617, 4.814, 5.559], [6.915, 8.018, 2.962], [1.39, 10.024, 5.507], [2.274, 6.783, 2.464], [10.043, 1.801, 10.431], [8.928, 2.312, 6.859], [10.485, 3.6, 8.668], [10.893, 2.393, 3.35], [5.033, 5.779, 3.091], [5.249, 5.003, 8.441], [1.347, 4.54, 4.112], [6.073, 5.219, 11.059], [6.292, 1.61, 7.341], [5.359, 10.877, 3.249], [2.091, 7.177, 4.926], [1.629, 1.948, 9.269], [3.943, 2.426, 7.788], [5.996, 3.057, 1.766], [9.8, 11.027, 6.394], [6.036, 10.1, 7.176], [11.024, 7.845, 6.23], [3.348, 9.878, 7.388], [2.992, 9.351, 2.924], [3.409, 5.686, 0.428], [3.658, 7.357, 7.341], [3.522, 8.377, 10.074], [9.634, 9.681, 10.666], [4.381, 0.098, 9.298], [1.658, 2.024, 0.783], [3.873, 0.339, 1.096], [10.43, 5.939, 2.958], [2.304, 0.961, 3.347], [8.579, 9.136, 7.688], [10.231, 11.063, 3.878], [1.16, 8.546, 8.515], [4.29, 2.778, 10.492], [3.764, 4.941, 5.677], [8.857, 3.416, 4.527], [8.295, 0.427, 8.864], [8.659, 4.72, 10.325], [1.238, 4.978, 10.036], [8.067, 10.375, 2.031], [0.08, 8.407, 3.532], [6.169, 9.339, 10.194], [7.035, 2.566, 10.218], [8.369, 9.113, 5.073], [0.752, 1.653, 5.764], [10.559, 4.972, 6.199], [7.626, 0.648, 4.885]]}}, "run_times": ["melt and quench on the learned potential PET-MAD-S 1.6 (with VASP's single points, to correct its pressure), 6 runs (98 to 103 atoms): 6,287 to 7,552 s each on 4 vCPUs (AMD EPYC).", "r²SCAN+rVV10 relaxation in VASP, 6 runs (98 to 103 atoms): 412 to 1,715 s each on 16 vCPUs (AMD EPYC, Intel Xeon).", "r²SCAN response to a field in VASP, 4 runs (98 to 103 atoms): 786 to 3,692 s each on 16 vCPUs (AMD EPYC, Intel Xeon).", "r²SCAN+rVV10 force constants in VASP, 4 runs (98 to 103 atoms): 591 to 1,245 s each on 16 vCPUs (Intel Xeon).", "r²SCAN+rVV10 elastic constants in VASP, 5 runs (98 to 103 atoms): 779 to 2,146 s each on 16 vCPUs (AMD EPYC, Intel Xeon).", "HSE06 levels in VASP, 4 runs (98 to 103 atoms): 287 to 477 s each on 16 vCPUs (AMD EPYC, Intel Xeon).", "r²SCAN optical spectrum in VASP, 4 runs (98 to 103 atoms): 766 to 1,130 s each on 16 vCPUs (AMD EPYC).", "r²SCAN+rVV10 elastic constants in VASP, with no result: 1,527 s on 16 vCPUs (Intel Xeon)."]}